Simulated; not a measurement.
{"material": "Hf(0001) on Ta-ended Ta₂B(001) (CuAl₂ structure)", "family": "metal films on borides", "design": {"metal": "Hf(0001)", "substrate": "Ta2B(001):Ta"}, "interface": "Hf(0001) on Ta-ended Ta₂B(001) (CuAl₂ structure)", "metal_structure": "hcp", "model": "A clean film on a clean face, at 0 K. It is strained to a common cell with at least six of its atoms to a layer, and never to a smaller one or a multiple of that, even where the two lattices match, so it usually meets the face at many different sites. The work of adhesion is the work to part them, or twice the metal's surface energy if that is less. The contact angle follows from it by the Young–Dupré equation.", "method": "r²SCAN+rVV10 with PAW at 450 eV, in the DFT code. The learned potential PET-MAD searched for the face's reconstruction and the film's placing, and DFT relaxed the lowest that it found, with the ceramic's lower half held and the film's outer layers rigid. There is no dipole correction. Each material's crystal and surface energy, and an insulator's band edges, were calculated once beforehand, and aren't among this design's timed runs.", "check_against_measurements": {"summary": "The work of adhesion was compared with published wetting, mostly read at second hand (Samsonov 1973, Passerone 2006 and 2007, and others). Nearly all is of liquid drops, whose works were divided by 0.78, the median ratio of the liquids' measured tensions to the calculated surface energies. On 18 pairs, changes were 1.21 J/m² off, against 1.36 for predicting none. All 18 were calculated to wet fully, though 13 were measured at over 90°, perhaps on oxidised faces. Each value is then twice the metal's surface energy, whatever the substrate. With one disputed pair, Cu on TiB₂, the method is no better than predicting no change. The height is unchecked. Those pairs are all on TiB₂, ZrB₂ and HfB₂, so the other borides are unchecked, as are films of Sb, Bi and compounds.", "properties": {"work of adhesion": {"bar": "missed, with an error in a change of 1.21 J/m² where at most 0.45 was allowed, and 55% of signs right where 80% were needed", "least_change_taken_as_resolved": "1.3 J/m²"}}}, "known_limit": "The work to part is the strained film's, while the metal's surface energy is the unstrained one. The contact angle, the cap on the work of adhesion and any interface energy therefore mix the two, and may be biased where the strain changes the film's area by over 5%, as it does in this cell. The size of that bias wasn't calculated.", "warnings": ["This face's ending names its highest atoms, or an ionic crystal's highest cation, which needn't make up its whole outer plane."], "work_of_adhesion_J_per_m2": 4.2, "work_to_part_J_per_m2": 4.2, "work_to_part_before_sides_relax_J_per_m2": 4.43, "work_to_part_by_PET_MAD_J_per_m2": 3.96, "given_back_as_sides_relax_J_per_m2": {"film": 0.11, "ceramic": 0.12}, "contact_angle_degrees": 20, "metal_surface_energy_J_per_m2": 2.17, "ceramic_surface_energy_mean_of_both_faces_J_per_m2": 3.34, "first_layer_above_highest_ceramic_atom_angstrom": 2.51, "first_layer_to_nearest_ceramic_atom": {"Hf–Ta": {"least_angstrom": 2.84, "mean_angstrom": 2.94, "film_atoms": 14, "film_atoms_near_the_least": 13, "near_means_within_angstrom": 0.35}, "Hf–B": {"least_angstrom": 3.47, "mean_angstrom": 4.12, "film_atoms": 14, "film_atoms_near_the_least": 3, "near_means_within_angstrom": 0.35}}, "in_the_top_angstrom_of_a_cell_of_the_bare_face": "4 Ta", "area_angstrom2": 133.4, "film_principal_strains": [0.0466, 0.0359], "angle_as_laid_between_film_shortest_in_plane_bond_and_face_shortest_repeat_degrees": 0.0, "k_mesh": [5, 1, 1], "crystals": ["Ta₂B is indexed in I4/mcm, with a = 5.775 Å, c = 4.853 Å, as DFT relaxed it. It started from the Crystallography Open Database's entry 1511330, which PET-MAD relaxed first."], "structure_relaxed_by_PET_MAD": {"cell_angstrom": [[5.775, 0.0, 0.0], [0.0, 23.101, 0.0], [0.0, 0.0, 28.973]], "elements": ["Ta", "Ta", "Ta", "Ta", "Ta", "Ta", "Ta", "Ta", "Ta", "Ta", "Ta", "Ta", "Ta", "Ta", "Ta", "Ta", "B", "B", "B", "B", "B", "B", "B", "B", "Ta", "Ta", "Ta", "Ta", "Ta", "Ta", "Ta", "Ta", "Ta", "Ta", "Ta", "Ta", "Ta", "Ta", "Ta", "Ta", "B", "B", "B", "B", "B", "B", "B", "B", "Ta", "Ta", "Ta", "Ta", "Ta", "Ta", "Ta", "Ta", "Ta", "Ta", "Ta", "Ta", "Ta", "Ta", "Ta", "Ta", "B", "B", "B", "B", "B", "B", "B", "B", "Ta", "Ta", "Ta", "Ta", "Ta", "Ta", "Ta", "Ta", "Ta", "Ta", "Ta", "Ta", "Ta", "Ta", "Ta", "Ta", "B", "B", "B", "B", "B", "B", "B", "B", "Hf", "Hf", "Hf", "Hf", "Hf", "Hf", "Hf", "Hf", "Hf", "Hf", "Hf", "Hf", "Hf", "Hf", "Hf", "Hf", "Hf", "Hf", "Hf", "Hf", "Hf", "Hf", "Hf", "Hf", "Hf", "Hf", "Hf", "Hf", "Hf", "Hf", "Hf", "Hf", "Hf", "Hf", "Hf", "Hf", "Hf", "Hf", "Hf", "Hf", "Hf", "Hf", "Hf", "Hf", "Hf", "Hf", "Hf", "Hf", "Hf", "Hf", "Hf", "Hf", "Hf", "Hf", "Hf", "Hf"], "positions_angstrom": [[4.797, 21.275, 13.441], [4.786, 3.716, 13.426], [4.698, 9.634, 13.467], [4.537, 15.422, 13.462], [0.927, 19.218, 13.434], [1.222, 1.894, 13.452], [1.102, 7.663, 13.476], [1.009, 13.591, 13.449], [1.832, 22.177, 13.456], [2.032, 4.802, 13.43], [1.872, 10.467, 13.448], [1.677, 16.352, 13.448], [3.92, 18.213, 13.454], [4.045, 0.999, 13.434], [3.937, 6.856, 13.442], [3.776, 12.53, 13.434], [2.885, 20.204, 12.54], [2.937, 2.898, 12.061], [2.894, 8.66, 12.052], [2.832, 14.426, 12.078], [0.038, 23.099, 12.091], [0.032, 5.719, 12.544], [-0.014, 11.587, 12.55], [-0.051, 17.34, 12.071], [1.936, 18.335, 11.031], [1.963, 0.96, 11.0], [1.893, 6.697, 11.025], [1.868, 12.472, 11.031], [4.761, 19.294, 11.027], [4.855, 1.927, 10.993], [4.863, 7.653, 11.026], [4.814, 13.436, 11.032], [3.833, 22.094, 11.024], [3.912, 4.852, 11.026], [3.888, 10.625, 11.026], [3.801, 16.362, 11.005], [1.005, 21.141, 11.025], [0.96, 3.89, 11.028], [0.919, 9.67, 11.032], [0.916, 15.4, 11.002], [0.011, -0.025, 9.938], [0.012, 5.773, 9.731], [-0.006, 11.551, 9.738], [-0.018, 17.351, 9.963], [2.884, 20.213, 9.739], [2.906, 2.91, 9.951], [2.891, 8.661, 10.018], [2.867, 14.412, 9.946], [4.812, 21.176, 8.572], [4.812, 3.85, 8.572], [4.812, 9.626, 8.572], [4.812, 15.401, 8.572], [0.963, 19.25, 8.572], [0.963, 1.925, 8.572], [0.963, 7.7, 8.572], [0.963, 13.475, 8.572], [1.925, 22.138, 8.572], [1.925, 4.812, 8.572], [1.925, 10.588, 8.572], [1.925, 16.363, 8.572], [3.85, 18.288, 8.572], [3.85, 0.963, 8.572], [3.85, 6.738, 8.572], [3.85, 12.513, 8.572], [2.888, 20.214, 7.351], [2.888, 2.888, 7.351], [2.888, 8.663, 7.351], [2.888, 14.438, 7.351], [5.775, -0.0, 7.35], [5.775, 5.775, 7.35], [5.775, 11.55, 7.35], [5.775, 17.325, 7.35], [1.92, 18.293, 6.147], [1.92, 0.968, 6.147], [1.92, 6.743, 6.147], [1.92, 12.518, 6.147], [4.807, 19.246, 6.148], [4.807, 1.92, 6.148], [4.807, 7.695, 6.148], [4.807, 13.47, 6.148], [3.855, 22.133, 6.148], [3.855, 4.808, 6.148], [3.855, 10.583, 6.148], [3.855, 16.358, 6.148], [0.967, 21.18, 6.148], [0.967, 3.854, 6.148], [0.967, 9.63, 6.148], [0.967, 15.405, 6.148], [5.775, 23.1, 5.5], [5.775, 5.774, 5.5], [5.775, 11.55, 5.5], [5.775, 17.325, 5.5], [2.887, 20.213, 5.5], [2.887, 2.888, 5.5], [2.887, 8.663, 5.5], [2.887, 14.438, 5.5], [5.72, 18.4, 15.978], [8.701, 16.882, 15.98], [5.9, 21.764, 16.006], [8.682, 20.141, 15.762], [5.682, 25.138, 15.981], [8.662, 23.358, 15.976], [5.77, 28.5, 15.738], [8.7, 26.637, 15.908], [5.775, 31.697, 15.995], [8.555, 30.001, 16.015], [5.799, 34.902, 15.755], [8.796, 33.344, 16.013], [5.847, 38.195, 15.982], [8.631, 36.691, 15.951], [6.822, 20.095, 18.423], [9.648, 18.507, 18.451], [6.748, 23.44, 18.459], [9.646, 21.726, 18.429], [6.761, 26.773, 18.417], [9.62, 25.058, 18.463], [6.726, 30.0, 18.458], [9.681, 28.341, 18.418], [6.76, 33.351, 18.428], [9.628, 31.66, 18.468], [6.776, 36.568, 18.441], [9.718, 34.999, 18.42], [6.756, 16.799, 18.439], [9.646, 38.282, 18.433], [5.787, 18.474, 20.959], [8.675, 16.824, 20.959], [5.787, 21.774, 20.959], [8.675, 20.124, 20.959], [5.787, 25.074, 20.959], [8.675, 23.424, 20.959], [5.787, 28.374, 20.959], [8.675, 26.724, 20.959], [5.787, 31.674, 20.959], [8.675, 30.024, 20.959], [5.787, 34.974, 20.959], [8.675, 33.324, 20.959], [5.787, 38.274, 20.959], [8.675, 36.624, 20.959], [6.75, 20.124, 23.473], [9.637, 18.474, 23.473], [6.75, 23.424, 23.473], [9.637, 21.774, 23.473], [6.75, 26.724, 23.473], [9.637, 25.074, 23.473], [6.75, 30.024, 23.473], [9.637, 28.374, 23.473], [6.75, 33.324, 23.473], [9.637, 31.674, 23.473], [6.75, 36.624, 23.473], [9.637, 34.974, 23.473], [6.75, 16.824, 23.473], [9.637, 38.274, 23.473]]}, "structure_relaxed_by_DFT": {"cell_angstrom": [[5.775, 0.0, 0.0], [0.0, 23.101, 0.0], [0.0, 0.0, 28.973]], "elements": ["Ta", "Ta", "Ta", "Ta", "Ta", "Ta", "Ta", "Ta", "Ta", "Ta", "Ta", "Ta", "Ta", "Ta", "Ta", "Ta", "B", "B", "B", "B", "B", "B", "B", "B", "Ta", "Ta", "Ta", "Ta", "Ta", "Ta", "Ta", "Ta", "Ta", "Ta", "Ta", "Ta", "Ta", "Ta", "Ta", "Ta", "B", "B", "B", "B", "B", "B", "B", "B", "Ta", "Ta", "Ta", "Ta", "Ta", "Ta", "Ta", "Ta", "Ta", "Ta", "Ta", "Ta", "Ta", "Ta", "Ta", "Ta", "B", "B", "B", "B", "B", "B", "B", "B", "Ta", "Ta", "Ta", "Ta", "Ta", "Ta", "Ta", "Ta", "Ta", "Ta", "Ta", "Ta", "Ta", "Ta", "Ta", "Ta", "B", "B", "B", "B", "B", "B", "B", "B", "Hf", "Hf", "Hf", "Hf", "Hf", "Hf", "Hf", "Hf", "Hf", "Hf", "Hf", "Hf", "Hf", "Hf", "Hf", "Hf", "Hf", "Hf", "Hf", "Hf", "Hf", "Hf", "Hf", "Hf", "Hf", "Hf", "Hf", "Hf", "Hf", "Hf", "Hf", "Hf", "Hf", "Hf", "Hf", "Hf", "Hf", "Hf", "Hf", "Hf", "Hf", "Hf", "Hf", "Hf", "Hf", "Hf", "Hf", "Hf", "Hf", "Hf", "Hf", "Hf", "Hf", "Hf", "Hf", "Hf"], "positions_angstrom": [[4.798, 21.272, 13.405], [4.745, 3.734, 13.414], [4.71, 9.6, 13.411], [4.629, 15.417, 13.393], [0.937, 19.232, 13.394], [1.12, 1.906, 13.361], [1.089, 7.698, 13.423], [1.035, 13.585, 13.429], [1.837, 22.194, 13.416], [2.005, 4.797, 13.4], [1.878, 10.466, 13.397], [1.76, 16.357, 13.387], [3.94, 18.218, 13.435], [3.982, 0.976, 13.37], [3.911, 6.853, 13.394], [3.785, 12.509, 13.398], [2.886, 20.21, 12.379], [2.907, 2.897, 12.077], [2.89, 8.662, 12.048], [2.865, 14.426, 12.103], [0.018, 23.101, 12.09], [0.022, 5.74, 12.367], [-0.012, 11.577, 12.375], [-0.022, 17.336, 12.104], [1.949, 18.314, 10.987], [1.952, 0.95, 10.963], [1.908, 6.703, 10.994], [1.9, 12.484, 10.997], [4.791, 19.282, 10.997], [4.836, 1.931, 10.97], [4.854, 7.671, 10.984], [4.832, 13.456, 10.99], [3.829, 22.109, 10.979], [3.878, 4.844, 10.992], [3.872, 10.625, 10.993], [3.823, 16.371, 10.978], [0.987, 21.143, 10.993], [0.946, 3.868, 10.981], [0.923, 9.653, 10.983], [0.94, 15.394, 10.981], [0.003, -0.019, 9.873], [0.005, 5.772, 9.722], [-0.004, 11.555, 9.724], [-0.006, 17.344, 9.884], [2.886, 20.211, 9.72], [2.894, 2.905, 9.884], [2.889, 8.663, 9.933], [2.881, 14.421, 9.88], [4.812, 21.176, 8.572], [4.812, 3.85, 8.572], [4.812, 9.626, 8.572], [4.812, 15.401, 8.572], [0.963, 19.25, 8.572], [0.963, 1.925, 8.572], [0.963, 7.7, 8.572], [0.963, 13.475, 8.572], [1.925, 22.138, 8.572], [1.925, 4.812, 8.572], [1.925, 10.588, 8.572], [1.925, 16.363, 8.572], [3.85, 18.288, 8.572], [3.85, 0.963, 8.572], [3.85, 6.738, 8.572], [3.85, 12.513, 8.572], [2.888, 20.214, 7.351], [2.888, 2.888, 7.351], [2.888, 8.663, 7.351], [2.888, 14.438, 7.351], [5.775, -0.0, 7.35], [5.775, 5.775, 7.35], [5.775, 11.55, 7.35], [5.775, 17.325, 7.35], [1.92, 18.293, 6.147], [1.92, 0.968, 6.147], [1.92, 6.743, 6.147], [1.92, 12.518, 6.147], [4.807, 19.246, 6.148], [4.807, 1.92, 6.148], [4.807, 7.695, 6.148], [4.807, 13.47, 6.148], [3.855, 22.133, 6.148], [3.855, 4.808, 6.148], [3.855, 10.583, 6.148], [3.855, 16.358, 6.148], [0.967, 21.18, 6.148], [0.967, 3.854, 6.148], [0.967, 9.63, 6.148], [0.967, 15.405, 6.148], [5.775, 23.1, 5.5], [5.775, 5.774, 5.5], [5.775, 11.55, 5.5], [5.775, 17.325, 5.5], [2.887, 20.213, 5.5], [2.887, 2.888, 5.5], [2.887, 8.663, 5.5], [2.887, 14.438, 5.5], [5.705, 18.439, 15.973], [8.718, 16.897, 15.975], [5.87, 21.803, 15.995], [8.682, 20.14, 15.846], [5.687, 25.148, 15.963], [8.661, 23.398, 15.96], [5.76, 28.438, 15.842], [8.71, 26.723, 15.96], [5.768, 31.676, 15.976], [8.563, 30.004, 16.007], [5.805, 34.948, 15.839], [8.784, 33.308, 15.987], [5.863, 38.225, 15.977], [8.623, 36.672, 15.951], [6.824, 20.117, 18.355], [9.649, 18.529, 18.394], [6.758, 23.463, 18.393], [9.633, 21.749, 18.36], [6.748, 26.782, 18.348], [9.634, 25.067, 18.409], [6.73, 30.005, 18.402], [9.702, 28.374, 18.358], [6.764, 33.359, 18.359], [9.633, 31.677, 18.405], [6.774, 36.578, 18.383], [9.72, 34.991, 18.355], [6.758, 16.823, 18.379], [9.648, 38.285, 18.372], [5.784, 18.48, 20.872], [8.671, 16.83, 20.872], [5.784, 21.78, 20.872], [8.671, 20.13, 20.872], [5.784, 25.08, 20.872], [8.671, 23.43, 20.872], [5.784, 28.38, 20.872], [8.671, 26.73, 20.872], [5.784, 31.68, 20.872], [8.671, 30.03, 20.872], [5.784, 34.98, 20.872], [8.671, 33.33, 20.872], [5.784, 38.281, 20.872], [8.671, 36.631, 20.872], [6.746, 20.13, 23.386], [9.634, 18.48, 23.386], [6.746, 23.43, 23.386], [9.634, 21.78, 23.386], [6.746, 26.73, 23.386], [9.634, 25.08, 23.386], [6.746, 30.03, 23.386], [9.634, 28.38, 23.386], [6.746, 33.33, 23.386], [9.634, 31.68, 23.386], [6.746, 36.63, 23.386], [9.634, 34.98, 23.386], [6.746, 16.83, 23.386], [9.634, 38.281, 23.386]]}, "run_times": ["search of a film's placings with PET-MAD (152 atoms): 115 s on 16 vCPUs (AMD EPYC).", "r²SCAN+rVV10 relaxation of a slab, 5 runs (56 to 152 atoms): 69 to 691 s each on 16 vCPUs (AMD EPYC, Intel Xeon)."]}